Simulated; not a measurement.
{"formula": "MoSeS", "space_group": "P6_3mc", "property": "large polarons", "method": {"name": "r²SCAN+rVV10, by Fröhlich's model and Feynman's solution of it, from the band masses, the Born charges and the vibrations at Γ, with the response to a field in r²SCAN", "program": "dft", "known_error": "In our tests on six simple semiconductors and halides, the electrons' coupling lay within 20% of the value that follows from measurements in five (listed by Devreese, arXiv:cond-mat/0004497) and was half of it in CuCl (whose measured phonon we took from memory), and holes, edges of d or f bands and compounds of Pb, Bi or Po weren't tested."}, "notes": ["Spin–orbit coupling is left out. Where an edge is made of the levels of Se, other than s levels, it can change that carrier's mass severalfold, and the other values change with the mass.", "Masses are in electron masses, at the polar phonons' energy from each band edge, and α is the Fröhlich coupling. The model leaves out short-range forces, which can trap a carrier whatever its α.", "Here k is in the reciprocal vectors of the cell that is given."], "caution": "Some of these results are doubtful; see the notes after them.", "structure": {"cell": {"a": 3.238, "c": 12.733}, "sites": [["Mo", "2b", "1/3", "2/3", 0], ["Se", "2b", "1/3", "2/3", 0.367], ["S", "2b", "1/3", "2/3", 0.6195]], "relaxed_in": "r²SCAN+rVV10", "starting_structure": "a calculated one from the Open Quantum Materials Database"}, "values": {"electron_frohlich_coupling": 0.023, "electron_polaron_binding_meV": 0.8, "electron_polaron_mass_m_e": 0.61, "hole_frohlich_coupling": 0.027, "hole_polaron_binding_meV": 0.94, "hole_polaron_mass_m_e": 0.83, "mean_longitudinal_polar_phonon_meV": 34}, "ground_state": {"method": "r²SCAN+rVV10", "program": "dft", "energy_above_hull_meV_per_atom": 6, "magnetic_order": "none"}, "notes_on_the_results": {"notes": ["ε∞ is 12.44 and ε₀ is 12.7, and 1/ε∞ − 1/ε₀, as a mean over directions, is 0.00148. The longitudinal polar modes that screen most lie between 26 and 44 meV.", "Electrons, at a point near k = (0.18, 0.18, 0): the conductivity mass is 0.61, and α uses ⟨√m⟩² = 0.61. Summed over the polar modes, α is 0.02, and with a mean phonon of 34 meV the length √(ħ/2mω) is 13.4 Å. The polaron is bound by 0.80 meV, and its mass is 0.61. Another valley at a point near k = (0.34, 0.33, 0), 0.14 eV further from the gap, is left out.", "Holes, at Γ: the conductivity mass is 0.83, and α uses ⟨√m⟩² = 0.83. Summed over the polar modes, α is 0.03, and with a mean phonon of 35 meV the length √(ħ/2mω) is 11.5 Å. The polaron is bound by 0.94 meV, and its mass is 0.83.", "With so narrow a calculated gap, ε∞ and a light band's mass can be far off, and the polarons' values with them.", "The remaining notes are on the crystal's structure and ground state.", "At its size, the gap in r²SCAN+rVV10 is typically 20 to 40% too narrow, by our tests, and can be under half the real one."]}, "run_times": {"this_property": ["r²SCAN+rVV10 finite-difference Γ-point phonons with their ground state (6 atoms, 243 k-points): 18 s on 16 vCPUs (AMD EPYC).", "r²SCAN DFPT permittivity and Born charges with their ground state (6 atoms, 243 k-points, further k-points of its own for the field's response): 13 s on 4 vCPUs (AMD EPYC).", "r²SCAN+rVV10 single point with band energies, 6 runs (6 atoms, 300 k-points): from 6 s (bands at 1 k-point) to 15 s (bands at 99 k-points) on 4 vCPUs (AMD EPYC), summing to 58 s.", "Together these used 9.5 vCPU-minutes."]}}